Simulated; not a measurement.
{"formula": "Cs4SrCl6", "space_group": "R-3c", "property": "band gap", "method": {"name": "HSE06, without phonons or spin–orbit coupling, but for the values that name the coupling", "program": "dft"}, "values": {"band_gap_eV": 6.39, "gap_type": "direct", "valence_top_at": "Γ", "conduction_bottom_at": "Γ", "least_direct_gap_eV": 6.39, "band_gap_with_spin_orbit_eV": 6.34}, "structure": {"cell": {"a": 13.064, "c": 16.629}, "sites": [["Cs", "6a", 0, 0, 0.25], ["Cs", "18e", 0.3703, 0, 0.25], ["Sr", "6b", 0, 0, 0], ["Cl", "36f", 0.0262, 0.1906, 0.3994]], "relaxed_in": "r²SCAN+rVV10", "starting_structure": "a calculated one from the Alexandria database"}, "ground_state": {"method": "r²SCAN+rVV10", "program": "dft", "energy_above_hull_meV_per_atom": 15, "band_gap_eV": 5.59, "magnetic_order": "none"}, "notes_on_the_results": {"notes": ["The gap with spin–orbit coupling is HSE06's, less the 0.05 eV that the coupling takes from the gap in r²SCAN on this structure."], "on_the_method": {"known_error": "In our tests on 19 halides to which it gave over 6 eV, HSE06 was 2 eV narrower than the measured gap on average."}}, "run_times": {"this_property": ["HSE06 single point (22 atoms, 2×2×2 k-mesh): 13 s on 32 vCPUs (Intel Xeon).", "r²SCAN single point, 2 runs (22 atoms): 17 s (3×3×3 k-mesh) and 29 s (54 k-points) on 4 vCPUs (Intel Xeon).", "r²SCAN single point with band energies, 2 runs (22 atoms, 3×3×3 k-mesh): 9 s (bands at 8 k-points) and 15 s (bands at 24 k-points) on 16 vCPUs (Intel Xeon).", "r²SCAN+SOC single point with band energies (22 atoms, 3×3×3 k-mesh, with a search for the band edges over many further k-points): 49 s on 16 vCPUs (Intel Xeon).", "Together these used 29 vCPU-minutes.", "Of these, the runs added for a study of the band edges with spin–orbit coupling (methods run: r²SCAN, r²SCAN+SOC) used 23 vCPU-minutes.", "A calculation may also rest on runs that weren't added for it."]}}